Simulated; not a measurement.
{"title": "On amorphous HfF₄, one Hf atom takes 2 I in exchange for the surface's halide", "sort": "ligand exchange", "process": "A model of a step in thermal atomic layer etching. Materials and reagents are varied systematically, so this pair needn't be a known or workable etch.", "surface": "amorphous HfF₄. The reacting atom is one of the top Hf atoms, chosen for its low coordination. It starts with 6 F as neighbours, of which 2 F are terminal.", "notation": "Each energy is that of its equation's right side less the left, so it's negative where energy is released. What isn't in square brackets is a gas.", "series": [{"series": "On fluorides and fluorinated surfaces, a metal atom takes 2 I in exchange for the surface's halide", "what_changes": "the surface", "here": "amorphous HfF₄"}, {"series": "On surfaces of HfF₄, a metal atom takes 2 I in exchange for the surface's halide", "what_changes": "the face or the site", "here": "amorphous HfF₄"}, {"series": "On amorphous HfF₄, one Hf atom takes 2 of an anionic ligand in exchange for the surface's halide", "what_changes": "the ligand", "here": "I"}, {"series": "On amorphous HfF₄, one Hf atom takes one I after another", "what_changes": "their number", "here": 2}], "method": {"slab": "The slab is the lowest of 16 melts that were quenched within about 25 ps by the learned potential PET-MAD with D3(BJ). Both its sides were relaxed in r²SCAN+rVV10 before its lowest atoms were held. For this record DFT relaxed all but the 41 held atoms of the slab's 105 (Hf₂₁F₈₄), in a periodic cell of 11.80 by 11.80 Å at 90° (1.39 nm²) that is 30 Å high.", "dft": "Plane-wave PAW DFT in our DFT code, with a cutoff of 570 eV (around which the plane waves fade out), the Γ point alone, Gaussian smearing of 0.02 eV and a dipole correction. Each gas is one molecule in a box, at the same cutoff. Structures were converged on r²SCAN+rVV10's own forces, to 0.03 eV/Å unless a doubt says otherwise, by our optimiser, in which a learned potential only chooses the next point. Each energy is then a single point with a search for lower electronic states, magnetic ones included. The values in HSE06-D3(BJ), rev-vdW-DF2, RPBE and ωB97M-V are such single points on r²SCAN+rVV10's structures, and not those methods' own minima or saddles. RPBE has no dispersion term, so can put a state that dispersion binds, as it does a large adsorbed molecule, far too high.", "search": "Each changed surface was searched with the potential PET-MAD-S 1.6, learned from r²SCAN without spin, with D3(BJ) added, in 144 to 480 relaxations from random starts, short hot dynamics, ligands placed anew and hops of anions. Only forms in which every ligand is whole and bonded to the reacting atom, and no other metal atom has moved by over 1.6 Å, were counted. Those counts include a deeper search, from new starts and with more moves of anions, for the surface with 2 I on its Hf atom and 2 F fewer and the surface without its Hf atom and 4 F. Molecules' shapes and spins were searched with the learned potential OrbMol-v2. DFT relaxed the lowest one or few of each, and its own lowest is given. A lower form may exist."}, "known_errors": ["This sort missed our check against the temperatures at which chlorosilanes and TiCl₄ begin to etch fluoride powders, which tests only an order. Over 17 cases, the energy of an atom's whole removal from one flat face in r²SCAN+rVV10 put 28 of 38 like pairs (74%) in the measured order, where the mark was 75% and chance gives 50%. Those cases rest on seven slabs, and no other ligand or sort of surface was tested.", "A search with twice the effort and another seed led DFT to a form of one of the changed surfaces over 0.1 eV lower in 11 of 46 repeated cases (by up to 1.33 eV). Those repeats were made without any deeper search. On halides, slabs with 1.5 to 2.1 times the atoms changed 12 cases' energies by 0.076 eV on average (2.1% of their mean size), and by at most 0.22. VASP, on the same structures and where it found the same total moments, changed 26 cases' energies by 0.035 eV on average (1.3% of their mean size), and by at most 0.18. A finer k-mesh changed 24 cases' energies by 0.007 eV on average (0.2% of their mean size), and by at most 0.08.", "With two or more ligands on the atom, one search alone can miss a far lower form. ", "Molecules and crystals passed our check of the changes between like cases, against measured or tabulated enthalpies, which include the vibrations that these energies lack. r²SCAN+rVV10's mean errors, with their shares of the enthalpies' mean size, were 0.17 eV (5%) for 19 sublimations of halides, 0.10 eV (9%) for 13 gaseous dimers and adducts, 0.31 eV (33%) for 9 gas reactions that each exchange two to four F for Cl (half of it from InF₃ alone) and 0.33 eV (35%) for 4 reactions that form gaseous acetylacetonates. In the first two groups its values mostly lie above the enthalpies. On r²SCAN+rVV10's structures the four shares were 4, 8, 50 and 52% in HSE06-D3(BJ); 11, 10, 39 and 46% in rev-vdW-DF2; 43, 42, 41 and 53% in RPBE; 4, 5, 35 and 24% in ωB97M-V.", "Energies are electronic ones, extrapolated to no smearing, with no zero-point, thermal or entropy terms and no spin–orbit coupling. They hold for this slab and coverage, and the slab's size wasn't varied for this case.", "These are differences between minima. No barrier was calculated, nor any decomposition of the ligands, and each gas is the one written molecule, though some would condense or form larger ones."], "doubts": ["An amorphous surface has many unlike sites, and this is one site of one small model."], "values": [{"quantity": "energy to take up the last ligand from its acid", "definition": "[the surface with 1 I on its Hf atom and 1 F fewer] + HI → [the surface with 2 I on its Hf atom and 2 F fewer] + HF", "eV": {"r²SCAN+rVV10": 0.45, "HSE06-D3(BJ)": 0.25, "rev-vdW-DF2": 0.49, "RPBE": 0.77, "ωB97M-V": 0.43}, "agreement": "The 4 methods with dispersion agree on the sign, and span 0.24 eV, or 53% of r²SCAN+rVV10's value. RPBE, without dispersion, has the same sign as r²SCAN+rVV10."}, {"quantity": "energy for the atom to leave with its ligands", "definition": "[the surface with 2 I on its Hf atom and 2 F fewer] → [the surface without its Hf atom and 4 F] + HfF₂I₂", "eV": {"r²SCAN+rVV10": 2.88, "HSE06-D3(BJ)": 2.78, "rev-vdW-DF2": 2.1, "RPBE": 0.08, "ωB97M-V": 2.99}, "agreement": "The 4 methods with dispersion agree on the sign, and span 0.89 eV, or 31% of r²SCAN+rVV10's value. RPBE, without dispersion, has the same sign as r²SCAN+rVV10."}, {"quantity": "energy for the atom to leave as its plain halide", "definition": "[the starting surface] → [the surface without its Hf atom and 4 F] + HfF₄", "eV": {"r²SCAN+rVV10": 3.0, "HSE06-D3(BJ)": 2.72, "rev-vdW-DF2": 2.23, "ωB97M-V": 3.05}}, {"quantity": "energy of the whole removal from this site", "definition": "[the starting surface] + 2 HI → [the surface without its Hf atom and 4 F] + HfF₂I₂ + 2 HF", "eV": {"r²SCAN+rVV10": 3.64, "HSE06-D3(BJ)": 3.17, "rev-vdW-DF2": 2.95, "RPBE": 1.43, "ωB97M-V": 3.71}, "agreement": "The 4 methods with dispersion agree on the sign, and span 0.76 eV, or 21% of r²SCAN+rVV10's value. RPBE, without dispersion, has the same sign as r²SCAN+rVV10."}, {"quantity": "energy to take up the last ligand from another reagent", "definition": "[the surface with 1 I on its Hf atom and 1 F fewer] + SiI₄ → [the surface with 2 I on its Hf atom and 2 F fewer] + SiFI₃", "eV": {"r²SCAN+rVV10": -0.12, "HSE06-D3(BJ)": -0.13, "rev-vdW-DF2": -0.01, "RPBE": 0.29, "ωB97M-V": -0.15}, "agreement": "The 4 methods with dispersion agree on the sign, and span 0.14 eV, or 117% of r²SCAN+rVV10's value. RPBE, without dispersion, has the opposite sign to r²SCAN+rVV10."}, {"quantity": "energy of the whole removal from this site by that reagent", "definition": "[the starting surface] + 2 SiI₄ → [the surface without its Hf atom and 4 F] + HfF₂I₂ + 2 SiFI₃", "eV": {"r²SCAN+rVV10": 2.49, "HSE06-D3(BJ)": 2.42, "rev-vdW-DF2": 1.95, "ωB97M-V": 2.56}}], "states": {"about": "All of these are r²SCAN+rVV10's, unless a key names another method. An atom's number is its place in the cell, and a bonded neighbour is any atom within about 1.3 times the sum of the covalent radii. A slab's gap and edges are those of the whole thin slab at its k-points, surface states and underside included, so they aren't the material's own. Where a molecule has no bound empty level, its LUMO is a state of its box. The dipole is the whole cell's, and is positive where its positive end is on top. Numbers differ from state to state. Positions are those of the reacting atom, its ligands and their bonded neighbours, or of the atoms around a vacancy, with the vacuum along +z.", "each": [{"state": "the starting surface", "formula": "Hf₂₁F₈₄", "bonded_neighbours_Å": {"Hf101": "F58 1.88, F29 1.88, F81 2.06, F43 2.08, F40 2.08, F64 2.14"}, "bonds_that_tie_it_to_the_surface_Å": {"Hf101": [2.06, 2.08, 2.08, 2.14]}, "bader_charges_e": {"Hf101": 2.89}, "gap_eV": {"r²SCAN+rVV10": 6.51, "HSE06-D3(BJ)": 8.09}, "band_edges_from_the_vacuum_eV": {"r²SCAN+rVV10": {"highest_filled": -10.42, "lowest_empty": -3.9}, "HSE06-D3(BJ)": {"highest_filled": -11.54, "lowest_empty": -3.45}}, "dipole_e_Å": 0.31, "positions_Å": "F29 11.54 6.23 16.30; F40 10.16 8.56 15.70; F43 10.86 7.35 13.63; F58 8.60 5.91 16.45; F64 8.46 6.97 13.86; F81 10.44 4.86 14.20; Hf101 9.96 6.53 15.32"}, {"state": "the surface with 1 I on its Hf atom and 1 F fewer", "formula": "Hf₂₁IF₈₃", "other_starts_relaxed_by_dft_lie_higher_by_eV": [0.0, 0.08, 0.08], "bonded_neighbours_Å": {"Hf100": "F29 1.88, F80 2.06, F43 2.07, F40 2.08, F63 2.13, I105 2.68"}, "bonds_that_tie_it_to_the_surface_Å": {"Hf100": [2.06, 2.07, 2.08, 2.13]}, "ligands'_bonds_to_metal_atoms_Å": ["I: I105–Hf100 2.68"], "rise_from_its_starting_place_Å": 0.0, "bader_charges_e": {"Hf100": 2.72, "I105": -0.5}, "gap_eV": {"r²SCAN+rVV10": 3.81, "HSE06-D3(BJ)": 4.71}, "dipole_e_Å": 0.36}, {"state": "the surface with 2 I on its Hf atom and 2 F fewer", "formula": "Hf₂₁I₂F₈₂", "other_starts_relaxed_by_dft_lie_higher_by_eV": [0.21, 0.24], "bonded_neighbours_Å": {"Hf99": "F79 2.06, F42 2.07, F39 2.08, F62 2.14, I104 2.68, I105 2.70"}, "bonds_that_tie_it_to_the_surface_Å": {"Hf99": [2.06, 2.07, 2.08, 2.14]}, "ligands'_bonds_to_metal_atoms_Å": ["I: I104–Hf99 2.68", "I: I105–Hf99 2.70"], "rise_from_its_starting_place_Å": 0.04, "bader_charges_e": {"Hf99": 2.54, "I104": -0.47, "I105": -0.49, "sum over the ligands": -0.96}, "gap_eV": {"r²SCAN+rVV10": 3.36, "HSE06-D3(BJ)": 4.21}, "band_edges_from_the_vacuum_eV": {"r²SCAN+rVV10": {"highest_filled": -7.19, "lowest_empty": -3.83}, "HSE06-D3(BJ)": {"highest_filled": -7.6, "lowest_empty": -3.39}}, "dipole_e_Å": 0.41, "positions_Å": "F39 10.15 8.57 15.68; F42 10.91 7.34 13.70; F62 8.50 6.98 13.86; F79 10.42 4.89 14.20; Hf99 9.97 6.53 15.36; I104 8.04 5.72 17.03; I105 12.13 6.07 16.91"}, {"state": "HI", "formula": "HI", "bonded_neighbours_Å": {"H1": "I2 1.61"}, "bader_charges_e": {"H1": -0.06, "I2": 0.06}}, {"state": "HF", "formula": "HF", "bonded_neighbours_Å": {"H1": "F2 0.92"}, "bader_charges_e": {"H1": 0.72, "F2": -0.72}}, {"state": "the surface without its Hf atom and 4 F", "formula": "Hf₂₀F₈₀", "other_starts_relaxed_by_dft_lie_higher_by_eV": [0.06, 0.06, 0.12, 0.28], "bonded_neighbours_Å": {"F39": "Hf86 2.06, Hf93 2.19", "F60": "Hf91 1.89", "Hf86": "F40 1.87, F39 2.06, F75 2.07, F38 2.09, F29 2.10, F41 2.11, F4 2.19", "Hf85": "F17 2.03, F23 2.03, F69 2.04, F49 2.05, F10 2.07, F77 2.08, F63 2.14", "Hf91": "F60 1.89, F30 1.95, F72 2.06, F28 2.10, F66 2.12, F59 2.15, F26 2.18", "F54": "Hf88 1.89", "F77": "Hf85 2.08, Hf99 2.17", "Hf88": "F34 1.89, F54 1.89, F79 2.11, F19 2.13, F64 2.19, F72 2.19, F8 2.30"}, "gap_eV": {"r²SCAN+rVV10": 6.17, "HSE06-D3(BJ)": 7.77}, "dipole_e_Å": 0.2, "positions_Å": "F39 10.83 -3.71 14.05; F54 17.35 -6.09 15.37; F60 8.37 -4.95 13.74; F77 12.93 -8.37 13.70; Hf85 11.38 -7.84 12.42; Hf86 11.46 -1.85 14.67; Hf88 15.67 -5.58 14.66; Hf91 7.07 -4.49 12.45"}, {"state": "HfF₂I₂", "formula": "HfI₂F₂", "bonded_neighbours_Å": {"Hf1": "F3 1.87, F2 1.87, I5 2.68, I4 2.68"}, "bader_charges_e": {"Hf1": 2.42, "F2": -0.68, "F3": -0.68, "I4": -0.54, "I5": -0.54}, "homo_lumo_gap_eV": {"r²SCAN+rVV10": 4.59, "HSE06-D3(BJ)": 5.25}, "positions_Å": "Hf1 7.78 8.17 7.57; F2 8.63 9.60 6.71; F3 6.63 7.38 6.34; I4 6.36 9.11 9.64; I5 9.62 6.38 8.35"}, {"state": "HfF₄", "formula": "HfF₄", "bonded_neighbours_Å": {"Hf1": "F5 1.89, F2 1.89, F4 1.89, F3 1.89"}, "bader_charges_e": {"Hf1": 2.78, "F5": -0.69}}, {"state": "SiI₄", "formula": "SiI₄", "bonded_neighbours_Å": {"Si1": "I5 2.44, I3 2.44, I2 2.44, I4 2.44"}, "bader_charges_e": {"Si1": 2.04, "I5": -0.51}}, {"state": "SiFI₃", "formula": "SiI₃F", "bonded_neighbours_Å": {"Si1": "F2 1.58, I5 2.42, I3 2.42, I4 2.42"}, "bader_charges_e": {"Si1": 2.5, "F2": -0.87, "I5": -0.54}}]}, "run_times": ["r²SCAN+rVV10 relaxation in our DFT code, with the learned potential PET-MAD choosing the steps, 18 runs (100 to 105 atoms): 50 to 176 s each on 16 vCPUs (AMD EPYC, Intel Xeon).", "r²SCAN+rVV10 single point in our DFT code, with a search for lower electronic states, 18 runs (100 to 105 atoms): 89 to 973 s each on 16 vCPUs (AMD EPYC, Intel Xeon).", "search for low forms with the learned potential PET-MAD and D3(BJ), 7 runs (100 to 105 atoms): 902 to 3,853 s each on 16 vCPUs (AMD EPYC, Intel Xeon).", "search for low forms with the learned potential PET-MAD and D3(BJ) (105 atoms): 1,984 s on 32 vCPUs (AMD EPYC).", "rev-vdW-DF2 single point in our DFT code, with a search for lower electronic states, 5 runs (100 to 105 atoms): 50 to 177 s each on 16 vCPUs (AMD EPYC, AMD EPYC 9755, Intel Xeon, Intel Xeon 6975P-C).", "RPBE single point in our DFT code, with a search for lower electronic states, 5 runs (100 to 105 atoms): 32 to 88 s each on 16 vCPUs (AMD EPYC, Intel Xeon).", "HSE06-D3(BJ) single point in our DFT code, with a search for lower electronic states (105 atoms): 20 s on one H200.", "ωB97M-V single point in our DFT code, with a search for lower electronic states (105 atoms): 47 s on one H200.", "HSE06-D3(BJ) single point in our DFT code, with a search for lower electronic states, 4 runs (100 to 105 atoms): 491 to 995 s each on 16 vCPUs (AMD EPYC, Intel Xeon).", "ωB97M-V single point in our DFT code, with a search for lower electronic states, 4 runs (100 to 105 atoms): 2,746 to 3,686 s each on 16 vCPUs (Intel Xeon).", "search for a molecule's low forms with the learned potential OrbMol-v2, 6 runs (2 to 5 atoms): 9 to 16 s each on 8 vCPUs (AMD EPYC, Intel Xeon).", "r²SCAN+rVV10 relaxation of a molecule in our DFT code, with the learned potential OrbMol-v2 choosing the steps, 6 runs (2 to 5 atoms): 12 to 27 s each on 16 vCPUs (AMD EPYC).", "r²SCAN+rVV10 single point of a molecule in our DFT code, with a search for lower electronic states, 6 runs (2 to 5 atoms): 32 to 74 s each on 8 vCPUs (AMD EPYC).", "rev-vdW-DF2 single point of a molecule in our DFT code, with a search for lower electronic states, 6 runs (2 to 5 atoms): 18 to 40 s each on 8 vCPUs (AMD EPYC).", "RPBE single point of a molecule in our DFT code, with a search for lower electronic states, 6 runs (2 to 5 atoms): 9 to 23 s each on 8 vCPUs (AMD EPYC).", "HSE06-D3(BJ) single point of a molecule in our DFT code, with a search for lower electronic states, 2 runs (2 atoms): 19 to 23 s each on 8 vCPUs (AMD EPYC).", "ωB97M-V single point of a molecule in our DFT code, with a search for lower electronic states, 2 runs (2 atoms): 66 to 90 s each on 8 vCPUs (AMD EPYC).", "HSE06-D3(BJ) single point of a molecule in our DFT code, with a search for lower electronic states, 4 runs (5 atoms): 11 to 17 s each on one H200.", "ωB97M-V single point of a molecule in our DFT code, with a search for lower electronic states, 3 runs (5 atoms): 18 to 22 s each on one H200.", "ωB97M-V single point of a molecule in our DFT code, with a search for lower electronic states (5 atoms): 17 s on one H100."]}